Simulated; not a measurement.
{"formula": "MgInGaTe4", "space_group": "I-4", "property": "Seebeck coefficient against doping and temperature", "of": {"carriers": "electrons"}, "method": {"name": "Boltzmann equation at a constant relaxation time, on r²SCAN's bands with spin–orbit coupling and without rVV10", "program": "The DFT code and BoltzTraP2 26.3.1", "known_error": "In our only tests with gaps over 1 eV in r²SCAN, on three oxides and TiCoSb, whose gaps reach 2.2 eV, it fell short of all 14 measured coefficients, typically by a third."}, "notes": ["BoltzTraP2 interpolated the bands from 267 k-points that symmetry leaves distinct, and misses further points near the edges by about 1 meV.", "Each mass is that of one parabolic band with as many electrons and the same conductivity or Seebeck coefficient.", "The values without an axis are for grains of all orientations side by side.", "While one sign of carrier conducts, the coefficient depends on how the relaxation time changes with energy, and not on its length. The second set of values has scattering in proportion to the density of states, which in doped crystals missed measurements by more, nearly always falling short, and sometimes had the wrong sign.", "Doping only moves the Fermi level in the static crystal's bands, which is crude at 10²¹ per cm³. Phonon drag and polarons are left out, and whether the crystal can be so doped or so heated isn't calculated.", "The remaining notes are on the crystal's structure and ground state.", "The gap in r²SCAN+rVV10 is typically 20 to 30% too narrow, by our tests.", "With spin–orbit coupling a gap in r²SCAN+rVV10 is usually too narrow, so it needn't be nearer the real one than the gap without."], "caution": "Some of these results are doubtful; see the notes after them.", "structure": {"cell": {"a": 6.189, "c": 12.177}, "sites": [["Mg", "2a", 0, 0, 0], ["In", "2c", 0, 0.5, 0.25], ["Ga", "2b", 0, 0, 0.5], ["Te", "8g", 0.2128, 0.2621, 0.6313]], "relaxed_in": "r²SCAN+rVV10", "starting_structure": "a calculated one, made by putting other elements into a structure from the Materials Project or the Crystallography Open Database and relaxing it with the learned potential PET-OMat"}, "values": {"net_doping_per_cm3": [1e+18, 1e+19, 1e+20, 1e+21], "seebeck_coefficient_microvolt_per_K": {"300 K": [-454, -266, -135, -53], "600 K": [-602, -406, -229, -100], "900 K": [-682, -484, -294, -135]}, "seebeck_coefficient_with_scattering_by_density_of_states_microvolt_per_K": {"300 K": [-370, -181, -51, -5], "600 K": [-482, -287, -118, -24], "900 K": [-559, -362, -178, -50]}, "seebeck_coefficient_by_axis_microvolt_per_K": {"a": {"300 K": [-451, -263, -134, -56], "600 K": [-602, -407, -231, -103], "900 K": [-685, -488, -298, -139]}, "c": {"300 K": [-464, -276, -138, -42], "600 K": [-599, -403, -221, -86], "900 K": [-669, -472, -280, -119]}}, "conductivity_over_relaxation_time_1e18_per_ohm_m_s": {"300 K": [0.049, 0.49, 4.9, 40], "600 K": [0.047, 0.47, 4.6, 37], "900 K": [0.041, 0.41, 4.0, 34]}, "conductivity_over_relaxation_time_by_axis_1e18_per_ohm_m_s": {"a": {"300 K": [0.058, 0.58, 5.7, 48], "600 K": [0.055, 0.55, 5.4, 45], "900 K": [0.049, 0.49, 4.8, 41]}, "c": {"300 K": [0.03, 0.31, 3.3, 23], "600 K": [0.03, 0.3, 3.0, 21], "900 K": [0.026, 0.26, 2.5, 19]}}, "undoped_seebeck_coefficient_microvolt_per_K": {"900 K": -63}, "undoped_seebeck_coefficient_with_scattering_by_density_of_states_microvolt_per_K": {"900 K": -39}, "undoped_seebeck_coefficient_by_axis_microvolt_per_K": {"a": {"900 K": -157}, "c": {"900 K": 192}}, "undoped_conductivity_over_relaxation_time_1e18_per_ohm_m_s": {"900 K": 0.00072}, "undoped_conductivity_over_relaxation_time_by_axis_1e18_per_ohm_m_s": {"a": {"900 K": 0.00079}, "c": {"900 K": 0.00058}}, "undoped_carriers_of_each_sign_per_cm3": {"900 K": 9100000000000000.0}, "fermi_level_above_the_conduction_band_bottom_eV": {"300 K": [-0.06, 0.0, 0.1, 0.28], "600 K": [-0.2, -0.08, 0.06, 0.26], "900 K": [-0.38, -0.2, -0.01, 0.23]}, "conductivity_mass_in_electron_masses": {"300 K": [0.58, 0.58, 0.57, 0.71], "600 K": [0.6, 0.6, 0.62, 0.76], "900 K": [0.68, 0.68, 0.7, 0.84]}, "seebeck_mass_in_electron_masses": {"300 K": [0.73, 0.77, 1.1, 1.8], "600 K": [1.2, 1.2, 1.3, 1.8], "900 K": [1.4, 1.4, 1.5, 1.8]}, "highest_power_factor_over_relaxation_time_1e10_W_per_m_K2_s": {"300 K": 11, "600 K": 37, "900 K": 62}, "doping_at_that_power_factor_per_cm3": {"300 K": 1e+21, "600 K": 8e+20, "900 K": 9e+20}, "seebeck_coefficient_at_that_power_factor_microvolt_per_K": {"300 K": -53, "600 K": -108, "900 K": -142}, "with_a_coefficient_of_at_least_100_microvolt_per_K": {"highest_power_factor_over_relaxation_time_1e10_W_per_m_K2_s": {"300 K": 11}, "doping_at_that_power_factor_per_cm3": {"300 K": 2e+20}, "seebeck_coefficient_at_that_power_factor_microvolt_per_K": {"300 K": -101}}, "gap_of_these_bands_eV": 1.5}, "ground_state": {"method": "r²SCAN+rVV10", "program": "dft", "energy_above_hull_meV_per_atom": 0, "magnetic_order": "none"}, "notes_on_the_results": {"notes": ["The bands have a gap of 1.50 eV, against a gap of 1.75 eV without spin–orbit coupling.", "Within 0.3 eV of their bottom, the conduction bands have minima at the zone-boundary point k = (0, 0, 1) (one valley), at Γ (one valley, 0.07 eV higher), at the zone-boundary point k = (0.5, 0.5, 0) (2 valleys, 0.09 eV higher), at the zone-boundary point k = (0, 0, 1) (one valley, 0.10 eV higher) and further off at other points. Here k is in the reciprocal axes of the conventional cell. Valleys with a barrier of under 15 meV between them count as one.", "The undoped values hang on the gap, and the coefficient above all on the assumption that electrons and holes have the same relaxation time. At 900 K they hold only for a perfect crystal, since a real one's defects can outnumber so few carriers. At 300 and 600 K the gap is too wide for the sums to give them.", "The highest power factor is sought among the dopings of 10¹⁷ to 10²¹ per cm³ that give the coefficient the carriers' own sign, and leave the Fermi level within 0.5 eV of the gap. At 300 K it is still rising at one of those limits. At 300 K its coefficient is under 100 μV/K in size, so the carriers' own conduction of heat would leave a poor thermoelectric."]}, "run_times": {"this_property": ["r²SCAN single point, 2 runs (7 atoms): 4 s (36 k-points) and 10 s (200 k-points) on 4 vCPUs (AMD EPYC 9R45).", "r²SCAN single point with band energies, 2 runs (7 atoms, 36 k-points): 13 s (bands at 62 k-points) and 16 s (bands at 27 k-points) on 4 vCPUs (AMD EPYC).", "r²SCAN+SOC single point with band energies, 4 runs (7 atoms, 36 k-points): from 10 s (bands at 34 k-points) to 72 s (bands at 150 k-points) on 16 vCPUs, summing to 2.4 min.", "BoltzTraP2, band interpolation and Boltzmann transport (7 atoms, 14 bands, 267 irreducible k-points): 17 s on 4 vCPUs (AMD EPYC).", "BoltzTraP2, band interpolation and search for valleys (7 atoms, 14 bands, 267 irreducible k-points): 14 s on 4 vCPUs (AMD EPYC).", "Together these used 43 vCPU-minutes."]}}